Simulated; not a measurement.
{"formula": "Ag2CoMnCl6", "space_group": "R3", "property": "relaxed structure and formation energy", "method": {"name": "r²SCAN+U (U = 2.3 eV on Co and 1.7 eV on Mn)", "program": "dft", "known_error": "On oxides and halides with a U in our tests, it missed measured formation enthalpies by 0.03 eV per atom and volumes by 1% on average. Its competing phases and elements may have used any of our builds. Put on one zero, their energies agreed within 0.13 meV per atom in nine of ten, but about one magnetic run in fifty ended in another state."}, "notes": ["The hull is built from a list of measured and predicted phases of these elements, in the same method. Most of those were relaxed by a learned potential and then loosely by DFT, which in a few left the potential's cell as it was.", "The energies of the metals with a U, and of O₂, F₂ and Cl₂, each have a shift that is fitted to measured formation enthalpies.", "A label such as Ag1 counts that element's sites, in the structure's order.", "The formation energy is relative to fcc Ag, Co's fitted energy, Mn's fitted energy and Cl₂'s fitted energy.", "Our list of phases has no other structure of this formula, so none was compared.", "In our tests on five chlorides and bromides, the gap in r²SCAN with a U was up to 1.5 eV too narrow.", "r²SCAN+U can choose the wrong magnetic order, or give one to a crystal that really has none."], "caution": "Some of these results are doubtful; see the notes after them.", "values": {"formation_energy_eV_per_atom": -1.033, "energy_above_hull_meV_per_atom": 33, "band_gap_eV": 2.47, "gap_is_direct": false, "least_direct_gap_eV": 2.49, "density_g_per_cm3": 4.16, "volume_Å3_per_atom": 21.63, "magnetic_order": "ferrimagnetic", "kind_of_order_is_decided_in_this_method": true, "net_moment_μB_per_formula_unit": 2.0, "dimensions_of_bonding": 3, "is_polar": true, "nearest_neighbours_Å": {"Co–Cl": 2.45, "Mn–Cl": 2.53, "Ag–Cl": 2.59}, "neighbours": {"Ag1": "6 Cl (3 at 2.59 and 3 at 3.06 Å)", "Ag2": "6 Cl (3 at 2.59 and 3 at 3.09 Å) [AgCl₆ octahedron, uneven bonds, angles 68 to 116°]", "Co": "6 Cl (3 at 2.45 and 3 at 2.49 Å) [CoCl₆ octahedron]", "Mn": "6 Cl (3 at 2.53 and 3 at 2.58 Å) [MnCl₆ octahedron]", "Cl1": "1 Co at 2.45 Å, 1 Mn at 2.58 Å and 2 Ag at 2.59 and 3.06 Å", "Cl2": "1 Co at 2.49 Å, 1 Mn at 2.53 Å and 2 Ag at 2.59 and 3.09 Å"}, "shortest_distances_of_other_pairs_Å": {"Ag–Mn": 3.77, "Ag–Co": 3.82}, "lowest_mixture_of_other_formulas": [{"formula": "AgCl", "space_group": "Fm-3m", "share_of_atoms": 0.4, "formation_energy_eV_per_atom": -0.63, "structure_is_from": "the Materials Project"}, {"formula": "CoCl2", "space_group": "R-3m", "share_of_atoms": 0.3, "formation_energy_eV_per_atom": -1.074, "structure_is_from": "the Materials Project"}, {"formula": "MnCl2", "space_group": "R-3m", "share_of_atoms": 0.3, "formation_energy_eV_per_atom": -1.637, "structure_is_from": "the Materials Project"}], "energy_above_that_mixture_meV_per_atom": 33}, "structure": {"cell": {"a": 6.637, "c": 17.009}, "sites": [["Ag", "3a", 0, 0, 0], ["Ag", "3a", 0, 0, 0.4966], ["Co", "3a", 0, 0, 0.7212], ["Mn", "3a", 0, 0, 0.2219], ["Cl", "9b", 0.0013, 0.3819, 0.4655], ["Cl", "9b", 0.0536, 0.7083, 0.3016]], "relaxed_in": "r²SCAN+U (U = 2.3 eV on Co and 1.7 eV on Mn)", "before_relaxation": {"source": "a calculated one from the Alexandria database", "space_group": "R3", "cell": {"a": 6.644, "c": 17.052}, "sites": [["Ag", "3a", 0, 0, 0], ["Ag", "3a", 0, 0, 0.4888], ["Co", "3a", 0, 0, 0.733], ["Mn", "3a", 0, 0, 0.2341], ["Cl", "9b", 0.0049, 0.3868, 0.4798], ["Cl", "9b", 0.0552, 0.7127, 0.3162]]}}, "notes_on_the_results": {"notes": ["DFT reaches this structure both by itself and after a learned potential has taken the relaxation's first steps. No distortion of lower symmetry was looked for, except any that an order of spins or orbitals brings, so the crystal may be unstable against one.", "Through its 6 Cl, Ag1 shares a face with 1 Mn, edges with 3 Co, and corners with 6 Ag (Ag–Cl–Ag 114 to 115°) and 3 Mn. Through its 6 Cl, Ag2 shares a face with 1 Co, edges with 3 Mn, and corners with 6 Ag (Ag–Cl–Ag 114 to 115°) and 3 Co. Through its 6 Cl, Co shares a face with 1 Ag, edges with 3 Ag, and corners with 3 Ag and 6 Mn. Through its 6 Cl, Mn shares a face with 1 Ag, edges with 3 Ag, and corners with 3 Ag and 6 Co.", "Occupations of the d shells' natural orbitals, out of 1 for each spin, with U = 2.3 eV on Co and 1.7 eV on Mn: Co, majority 1.00 × 5 and minority 0.99 × 2, 0.13 × 2, 0.04; Mn, majority 1.00 × 3, 0.99 × 2 and minority 0.09 × 2, 0.02 × 3.", "The electrons with a U may settle in several states, and this is the lowest that a search found in this cell.", "The band gap is indirect, from a point near k = (0, 0, 0.32) to the zone-boundary point k = (0, 0, 1.5). Both edges of the gap belong to the majority spin. The least direct gap within one spin lies at a point near k = (0, 0, 0.4). Here k is in the reciprocal axes of the conventional cell."]}, "run_times": {"relaxation_and_ground_state": ["The learned potential PET-OMat, first guess at the structure, which DFT may not use (10 atoms): 15 s on 4 vCPUs (AMD EPYC).", "r²SCAN+U single point, 16 runs (spin-polarised): from 10 s (10 atoms, 3×3×3 k-mesh, light settings) to 49 s (20 atoms, 16 k-points, light settings) on 4 vCPUs (Intel Xeon), summing to 6.5 min.", "r²SCAN+U single point, 2 runs (10 atoms, 6×6×6 k-mesh, spin-polarised): 15 to 20 s each on 16 vCPUs (Intel Xeon).", "r²SCAN+U search for the lowest filling of the orbitals, 3 runs (10 atoms, 16 k-points, spin-polarised, light settings): 15 to 73 s each on 4 vCPUs (Intel Xeon), summing to 2.6 min.", "r²SCAN+U relaxation (10 atoms, 50 k-points, spin-polarised, 9 steps): 10 s on 16 vCPUs (AMD EPYC).", "r²SCAN+U relaxation (10 atoms, 3×3×3 k-mesh, spin-polarised, 6 steps): 34 s on 4 vCPUs (Intel Xeon).", "r²SCAN+U single point with band energies, 3 runs (10 atoms, 6×6×6 k-mesh, spin-polarised): from 14 s (bands at 7 k-points) to 20 s (bands at 18 k-points) on 16 vCPUs (Intel Xeon), summing to 52 s.", "Together these used 65 vCPU-minutes."]}}